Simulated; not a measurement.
{"formula": "MgSe", "space_group": "R3m", "property": "Seebeck coefficient against doping and temperature", "of": {"carriers": "holes"}, "method": {"name": "Boltzmann equation at a constant relaxation time, on HSE06's bands with spin–orbit coupling, as our own script fitted them to its levels and r²SCAN's", "program": "The DFT code and BoltzTraP2 26.3.1", "known_error": "In our only tests with gaps over 1 eV in r²SCAN, on three oxides and TiCoSb, whose gaps reach 2.2 eV, it fell short of all 14 measured coefficients, typically by a third. Our checks add no k-points between the lines that a note describes, so a value can occasionally be off by several times what they show, above all where many bands cross near an edge, as in a supercell."}, "notes": ["Each mass is that of one parabolic band with as many holes and the same conductivity or Seebeck coefficient.", "The values without an axis are for grains of all orientations side by side.", "While one sign of carrier conducts, the coefficient depends on how the relaxation time changes with energy, and not on its length. The second set of values has scattering in proportion to the density of states, which in doped crystals missed measurements by more, nearly always falling short, and sometimes had the wrong sign.", "Doping only moves the Fermi level in the static crystal's bands, which is crude at 10²¹ per cm³. Phonon drag and polarons are left out, and whether the crystal can be so doped or so heated isn't calculated.", "The remaining notes are on the crystal's structure and ground state.", "The gap in r²SCAN+rVV10 is typically 20 to 30% too narrow, by our tests."], "caution": "Some of these results are doubtful; see the notes after them.", "structure": {"cell": {"a": 4.202, "c": 30.66}, "sites": [["Mg", "3a", 0, 0, 0], ["Mg", "3a", 0, 0, 0.2218], ["Mg", "3a", 0, 0, 0.4443], ["Se", "3a", 0, 0, 0.0838], ["Se", "3a", 0, 0, 0.3058], ["Se", "3a", 0, 0, 0.5281]], "relaxed_in": "r²SCAN+rVV10", "starting_structure": "a calculated one from the Alexandria database"}, "values": {"net_doping_per_cm3": [1e+18, 1e+19, 1e+20, 1e+21], "seebeck_coefficient_microvolt_per_K": {"300 K": [575, 379, 197, 61], "600 K": [676, 478, 284, 116], "900 K": [736, 538, 342, 164]}, "seebeck_coefficient_with_scattering_by_density_of_states_microvolt_per_K": {"300 K": [493, 299, 138, 29], "600 K": [608, 410, 221, 63], "900 K": [666, 467, 272, 97]}, "seebeck_coefficient_by_axis_microvolt_per_K": {"a": {"300 K": [599, 401, 211, 65], "600 K": [690, 492, 296, 125], "900 K": [751, 553, 356, 178]}, "c": {"300 K": [552, 357, 181, 54], "600 K": [657, 459, 267, 99], "900 K": [713, 515, 319, 139]}}, "conductivity_over_relaxation_time_1e18_per_ohm_m_s": {"300 K": [0.019, 0.19, 1.9, 16], "600 K": [0.017, 0.17, 1.7, 15], "900 K": [0.015, 0.15, 1.5, 14]}, "conductivity_over_relaxation_time_by_axis_1e18_per_ohm_m_s": {"a": {"300 K": [0.015, 0.15, 1.5, 15], "600 K": [0.015, 0.15, 1.5, 14], "900 K": [0.014, 0.14, 1.4, 13]}, "c": {"300 K": [0.029, 0.28, 2.5, 18], "600 K": [0.022, 0.22, 2.1, 16], "900 K": [0.018, 0.18, 1.7, 14]}}, "fermi_level_below_the_valence_band_top_eV": {"300 K": [-0.1, -0.04, 0.03, 0.17], "600 K": [-0.27, -0.15, -0.02, 0.15], "900 K": [-0.46, -0.29, -0.1, 0.12]}, "conductivity_mass_in_electron_masses": {"300 K": [1.5, 1.5, 1.5, 1.8], "600 K": [1.6, 1.6, 1.7, 1.9], "900 K": [1.8, 1.8, 1.9, 2.1]}, "seebeck_mass_in_electron_masses": {"300 K": [1.9, 1.9, 2.0, 2.1], "600 K": [2.1, 2.1, 2.1, 2.2], "900 K": [2.2, 2.2, 2.2, 2.3]}, "highest_power_factor_over_relaxation_time_1e10_W_per_m_K2_s": {"300 K": 8.2, "600 K": 21, "900 K": 37}, "doping_at_that_power_factor_per_cm3": {"300 K": 3e+20, "600 K": 6e+20, "900 K": 1e+21}, "seebeck_coefficient_at_that_power_factor_microvolt_per_K": {"300 K": 132, "600 K": 144, "900 K": 164}, "gap_of_these_bands_eV": 3.55}, "ground_state": {"method": "r²SCAN+rVV10", "program": "dft", "energy_above_hull_meV_per_atom": 20, "magnetic_order": "none"}, "notes_on_the_results": {"notes": ["The bands are r²SCAN's, corrected by a fit to HSE06's own levels at 38 k-points. Near the edges the fit misses a point that is left out of it by about 1 meV, on average.", "The bands have a gap of 3.55 eV, against a gap of 3.28 eV in r²SCAN with spin–orbit coupling.", "Within 0.3 eV of their top, the valence bands have maxima at Γ (one valley), at Γ (one valley, 0.03 eV lower), at the zone-boundary point k = (0, 0, 1.5) (one valley, 0.16 eV lower) and at a point near k = (0, 0, 0.83) (2 valleys, 0.27 eV lower). Here k is in the reciprocal axes of the conventional cell. Valleys with a barrier of under 15 meV between them count as one. Where two bands cross, the interpolation can make the crossing look like a valley.", "The sums count the calculated bands' states within 1.2 eV of the band edges, with BoltzTraP2's limit on the Fermi function's argument (fd._FD_XMAX) set to 60. For the second set, our script finds the mean squared velocity at each energy in bins of 0.005 meV, on up to eight randomly shifted k-meshes.", "BoltzTraP2 interpolated the bands from 474 k-points that symmetry leaves distinct, and misses further points near the edges by about 1 meV. The crystal's lattice planes lie up to 10.2 Å apart, so each k-point near a band edge was put on a line of 16 across the zone, at right angles to those planes. As a check, the sums were repeated with lines of half as many, and with a Fourier series that is smoother from one line to the next, each time with other random shifts. That changes the given tables of Seebeck coefficients and conductivities by 1% or less, with a coefficient's size taken as at least 86 μV/K and at most 500.", "The highest power factor is sought among the dopings of 10¹⁷ to 10²¹ per cm³ that give the coefficient the carriers' own sign, and leave the Fermi level within 0.5 eV of the gap. At 900 K it is still rising at one of those limits.", "The remaining notes are on the crystal's structure and ground state.", "The crystal lies 20 meV per atom above another structure of this formula, a measured one (COD 9008673) in space group Fm-3m."]}, "run_times": {"this_property": ["r²SCAN single point, 2 runs (6 atoms): 6 s (100 k-points) and 9 s (338 k-points) on 4 vCPUs (AMD EPYC).", "r²SCAN single point with band energies, 2 runs (6 atoms, 100 k-points): 5 s (bands at 3 k-points) and 9 s (bands at 59 k-points) on 4 vCPUs (AMD EPYC).", "r²SCAN+SOC single point with band energies, 2 runs (6 atoms, 100 k-points): 13 s (bands at 42 k-points) and 13 s (bands at 45 k-points) on 16 vCPUs (AMD EPYC).", "r²SCAN+SOC single point with band energies, 2 runs (6 atoms, 100 k-points): 15 s (bands at 12 k-points) and 16 s (bands at 8 k-points) on 4 vCPUs (AMD EPYC).", "Gaussian-process model of a hybrid's correction to the bands, 3 runs: 1 to 2 s each on 4 vCPUs (AMD EPYC), summing to 5 s.", "HSE06+SOC single point with band energies, 2 runs (6 atoms, 49 k-points, light settings): 1.9 min (bands at 12 k-points) and 2.3 min (bands at 18 k-points) on 16 vCPUs (AMD EPYC).", "r²SCAN+SOC single point with band energies, 3 runs (6 atoms, 100 k-points, bands at 135 k-points): 50 to 54 s each on 16 vCPUs (Intel Xeon), summing to 2.6 min.", "BoltzTraP2, band interpolation and Boltzmann transport, 3 runs (6 atoms, 18 bands): from 39 s to 49 s (both of those: 474 irreducible k-points) on 4 vCPUs (Intel Xeon), summing to 2.2 min.", "BoltzTraP2, band interpolation and search for valleys (6 atoms, 18 bands, 75 irreducible k-points): 7 s on 4 vCPUs (Intel Xeon).", "Together these used 2.2 vCPU-hours."]}}